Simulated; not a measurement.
{"formula": "Ca3RhSn", "space_group": "Fmmm", "property": "orbital make-up of the electronic states", "method": {"name": "r²SCAN, with Löwdin's projections of the states", "program": "our DFT code", "known_error": "In our tests on 61 crystals, our DFT code and VASP agreed within 0.05 eV on a centre and 1 point on a share nine times in ten, but another choice of orbitals often changes a share by 10 to 60% of itself, and typically moves a centre by 0.1 eV, or by 0.3 for an early metal's d and 0.7 for a metal's p."}, "notes": ["Our DFT code projects the states on free atoms' orbitals, made orthogonal by Löwdin's method, and our own script averages over energy, so counts and shares are approximate.", "A shell's centre is the mean energy of the middle 80% of its filled states, over all its element's atoms, and its marks are the means around their 10% and 90% points. Its count includes its share of the bonds, so a formally empty shell has one too.", "Energies are from the Fermi level, and states are counted down to −12 eV, or −17 for Sn 5s and Sn 5p. A shell may have gaps between its marks, so its centre is a mean and needn't be a level. Weight in a distant band can pull a mark far out, and the centre too.", "Densities of states are of both spins, and are converged to about 5%, except beside narrow peaks and in dips. Those at the Fermi level are averaged over about 0.1 eV, so beside a steep edge they take in its tail.", "The rest of the states lies in shells that aren't named, such as most elements' outer s, or in no orbital, as between the atoms. Most metals' empty p shells aren't projected on, so their neighbours' counts and shares take in part of that weight.", "The empty d shell of Ca is projected on for the shares, and not for the counts.", "The d shell of Ca is wide enough to take in part of the neighbours' states, so its weight at the Fermi level can be too high.", "These states are calculated without spin–orbit coupling, which would split Sn 5p."], "structure": {"cell": {"a": 6.716, "b": 9.718, "c": 16.228}, "sites": [["Ca", "8i", 0, 0, 0.1996], ["Ca", "16m", 0, 0.1966, 0.392], ["Rh", "8f", 0.25, 0.25, 0.25], ["Sn", "8g", 0.2085, 0, 0]], "relaxed_in": "r²SCAN", "starting_structure": "a calculated one from the Alexandria database"}, "values": {"filled_shells": {"Rh 4d": {"electrons_per_atom": 9.0, "centre_eV": -1.72, "lower_mark_eV": -2.3, "upper_mark_eV": -1.1}, "Sn 5s": {"electrons_per_atom": 1.6, "centre_eV": -7.19, "lower_mark_eV": -8.6, "upper_mark_eV": -3.9}, "Sn 5p": {"electrons_per_atom": 3.9, "centre_eV": -1.86, "lower_mark_eV": -4.1, "upper_mark_eV": -0.5}}, "states_at_the_fermi_level_per_eV_per_atom": 0.33, "mean_states_per_eV_per_atom_in_ranges_from_the_fermi_level": {"−1.5 to 0 eV": 0.77, "−0.3 to 0 eV": 0.3, "0 to 0.3 eV": 0.32, "0 to 1.5 eV": 0.49}, "shares_at_the_fermi_level_percent": {"Ca 3d": 38, "Sn 5p": 22, "Rh 4d": 10, "Sn 5s": 1, "the rest": 29}, "states_at_the_fermi_level_per_eV_per_atom_of_its_element": {"Ca 3d": 0.21, "Rh 4d": 0.17, "Sn 5s": 0.014, "Sn 5p": 0.36}}, "ground_state": {"method": "r²SCAN", "program": "our DFT code", "energy_above_hull_meV_per_atom": 97, "magnetic_order": "none"}, "notes_on_the_results": {"notes": ["Within 1.5 eV of the Fermi level the density of states, per eV and atom and averaged over about 0.1 eV, is highest (1.88) at −1.30 eV. It stays above half of that from −2.33 to −1.12 eV, which reaches beyond those 1.5 eV. Within 1.5 eV of the Fermi level it is lowest (0.28) at −0.10 eV."]}, "run_times": {"this_property": ["Our DFT code, r²SCAN single point with density of states, 2 runs (10 atoms, 7×7×7 k-mesh, 13×13×13 k-mesh for the density of states): 67 to 78 s each on 16 vCPUs (Intel Xeon).", "Of these, the runs added for the analysis of the shells (methods run: r²SCAN) used 21 vCPU-minutes.", "Of these, the runs added for the analysis of the Fermi level (methods run: r²SCAN) used 18 vCPU-minutes.", "A calculation may also rest on runs that weren't added for it."]}}